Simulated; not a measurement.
{"property": "core-level binding energies and their shifts (XPS)", "surface": "bare Ru(0001)", "species": "SiH3(NSi2H6) (trisilylamine), after a reaction on the surface. It is split into H6NSi3 (bonded to the surface's Ru) and 3 × H (bonded to the surface's Ru). Within the adsorbate 3 Si–H bonds opened.", "structure_from": "r²SCAN+rVV10 in our DFT code relaxed it, after a search with a learned potential. That search was for the whole adsorbate and met this product on the way, so other products may lie lower, and the barrier to it wasn't calculated. In that functional it lies at -8.07 eV from the clean slab and the free adsorbate.", "series": ["Core levels of the products of the adsorption of the monoaminosilanes on bare Ru(0001), changing the amino group", "Core levels of the products of the adsorption of SiH3(NSi2H6) on the close-packed faces of bare metals, changing the metal", "Core levels of the products of the adsorption of SiH3(NSi2H6) on the metals, nitrides and oxides that meet in selective deposition, changing the surface", "Core levels of the products of the adsorption of SiH3(NSi2H6) on Ru(0001), changing how the surface is ended"], "slab": "The slab was cut from the bulk crystal, with 4 atomic layers. The lowest 2 are held at the bulk's places. Here its cell has 64 Ru, 3 Si, 9 H and N in all, on 1.01 nm², which makes 0.99 of the added species per nm².", "definition": "A binding energy is the energy that takes one electron out of that atom's core shell, with the other electrons relaxed and the nuclei held, as in the main line of an X-ray photoelectron spectrum (XPS). It counts from the Fermi level. For a shift from a gas, the clean face's work function is added. A shift is this line less the other, so that a positive one is a higher binding energy. Its initial-state part is the change in the depth of the shell's Kohn–Sham level without a hole, and its final-state part is the rest, which is negative where the hole is better screened. Satellites, multiplets and vibrations are left out.", "method": "Plane-wave PAW DFT in VASP 6.6.1, in r²SCAN, RPBE and PBEsol, all on that one structure, with a cutoff of 450 eV, real-space projectors, Gaussian smearing of 0.15 eV, a shifted 3×3 mesh, and the Coulomb kernel cut off across the vacuum. The PAW files are Ru, Si_GW, H and N_GW. Each energy is the difference of two self-consistent total energies, with and without the hole (ΔSCF). The hole is spherical and has no spin, and the rest of the core is frozen. The runs have no spin. The electron goes to the Fermi level. Our own classical correction, for a charge and its mirror image with the calculated dipole, takes out the repulsion of the hole's periodic images. Charges are Bader's, from critic2, and count the hole's own. They're only a rough guide to a shift, since a hole makes its atom's basin swell, and the border between two atoms of one element moves easily. So a species' gain of Bader electrons overstates what the hole draws from the slab, most of all where its atom is bonded to the surface. A bond here is a distance within about 0.4 Å of the sum of two covalent radii. For H that is 0.3 Å, but one of the species' that bridges to the surface stays bonded until it's about a fifth further off than in the free molecule.", "scale": "The calculation gives only differences, so each functional is made to match one measured line of each element, which no shift depends on: Si 2p3/2 at 107.1 eV in SiH4 gas (our estimate from the 107.3 eV that Ozaki et al., 2016 give for Si 2p, which we take for the doublet's centre); N 1s at 405.52 eV in NH3 gas (as given by Jana and Herbert, 2023); Ru 3d5/2 at 280 eV from the Fermi level in ruthenium (as given by the X-Ray Data Booklet).", "known_errors": "Our lab check was on faces of metals, clean and with atoms or small molecules. r²SCAN missed 19 measured shifts of the substrate's own top atoms by 0.07 eV on average, or 20% of their mean size (RPBE by 0.06 eV and PBEsol by 0.06 eV), and by 0.1 at most, and had the right sign in 15 of the 15 of 0.2 eV or more. It missed 34 binding energies by 0.20 eV on average, or 0.05% (RPBE by 0.26 eV and PBEsol by 0.27 eV), and by 0.7 at most. In a change of those from one species or surface to another it missed by 0.29 eV, or 23% of the changes' mean size. That met our own marks. It had no case like this one, with such a species on this sort of substrate, so these values' errors may be larger. On the molecules by which we chose the PAW files, r²SCAN's shifts differed on average from those of all-electron PySCF, whose whole core relaxes, by 0.18 eV for Si (7%; 6 molecules; 0.11 eV in the final-state part alone), 0.04 eV for N (1%; 8 molecules; 0.02 eV in the final-state part alone) and 0.34 eV for Ru (5%; 3 molecules; 0.07 eV in the final-state part alone). In tests on Al, Cu or Ru, a line moved by 0.02 eV on average and 0.07 at most with the holes twice as far apart, at the same coverage (6 holes, in PBEsol); by 0.01 eV on average and 0.02 at most with a finer k-mesh (6 holes, in PBEsol); by 0.04 eV on average and 0.14 at most with a cutoff of 600 eV and exact projectors (6 holes, in r²SCAN). At the top of a tall species the holes' distance moved one by 0.11 eV. No thicker slab of a metal was tested. No shift of a surface species from a free molecule was checked against measurements, and such a one also has the error of the face's vacuum level. The lines are for this coverage, and include the field of the species in the other cells. In three PBEsol tests outside metals, a quarter of the coverage moved a line by 0.14 to 0.37 eV, or 14 to 27% of the species' change to the vacuum level. A line also depends on its structure: bonds 0.02 Å shorter moved one molecule's Hf 4f by 0.22 eV.", "substrate": {"about": "Its own lines are of a hole in a supercell of 96 atoms of the bulk crystal, at the slab's calculated lattice. The scales' crystals have lattices of their own, so even a pure metal's line can differ a little from the one that sets its scale.", "binding_energy_eV": {"Ru 3d5/2": {"r²SCAN": 279.99, "RPBE": 280.0, "PBEsol": 279.99}}, "clean_face's_work_function_eV": {"r²SCAN": 5.05, "RPBE": 4.87, "PBEsol": 5.17}, "work_function_with_the_species_in_r²SCAN_eV": 4.69}, "lines": [{"line": "Si 2p3/2", "atom": "Si1", "which_is": "Si in H6NSi3, bonded to 2 H and N, and to 2 Ru of the surface", "atoms_like_it_with_itself": 2, "bond_lengths_ang": {"H": [1.49, 1.74], "N": [1.8], "surface Ru": [2.35, 2.43]}, "height_over_the_clean_face's_outermost_heavy_atom_ang": 1.9, "binding_energy_eV": {"r²SCAN": 99.96, "RPBE": 99.98, "PBEsol": 100.01}, "shifts": [{"from": "free SiH3(NSi2H6)'s Si bonded to 3 H and N", "eV": {"r²SCAN": -2.15, "RPBE": -2.23, "PBEsol": -1.92}, "initial-state_part_in_r²SCAN_eV": 1.06, "final-state_part_in_r²SCAN_eV": -3.21}], "in_r²SCAN": {"bader_charge_without_and_with_the_hole_e": [2.02, 1.09], "species'_gain_of_bader_electrons_with_the_hole": 1.33, "correction_for_the_hole's_images_already_included_eV": 0.0}}, {"line": "N 1s", "atom": "N2", "which_is": "N in H6NSi3, bonded to 3 Si, and to Ru of the surface", "atoms_like_it_with_itself": 1, "bond_lengths_ang": {"Si": [1.8, 1.81, 1.82], "surface Ru": [2.2]}, "height_over_the_clean_face's_outermost_heavy_atom_ang": 2.2, "binding_energy_eV": {"r²SCAN": 397.22, "RPBE": 397.28, "PBEsol": 397.46}, "shifts": [{"from": "free SiH3(NSi2H6)'s N bonded to 3 Si", "eV": {"r²SCAN": -1.6, "RPBE": -1.66, "PBEsol": -1.38}, "initial-state_part_in_r²SCAN_eV": 1.44, "final-state_part_in_r²SCAN_eV": -3.04}], "in_r²SCAN": {"bader_charge_without_and_with_the_hole_e": [-2.13, -1.7], "species'_gain_of_bader_electrons_with_the_hole": 1.02, "correction_for_the_hole's_images_already_included_eV": -0.01}}, {"line": "Si 2p3/2", "atom": "Si3", "which_is": "Si in H6NSi3, bonded to 2 H and N, and to 3 Ru of the surface", "atoms_like_it_with_itself": 1, "bond_lengths_ang": {"H": [1.49, 1.74], "N": [1.82], "surface Ru": [2.36, 2.44, 2.65]}, "height_over_the_clean_face's_outermost_heavy_atom_ang": 1.9, "binding_energy_eV": {"r²SCAN": 99.99, "RPBE": 100.02, "PBEsol": 100.05}, "shifts": [{"from": "free SiH3(NSi2H6)'s Si bonded to 3 H and N", "eV": {"r²SCAN": -2.12, "RPBE": -2.2, "PBEsol": -1.89}, "initial-state_part_in_r²SCAN_eV": 1.09, "final-state_part_in_r²SCAN_eV": -3.21}], "in_r²SCAN": {"bader_charge_without_and_with_the_hole_e": [2.0, 1.06], "species'_gain_of_bader_electrons_with_the_hole": 1.3, "correction_for_the_hole's_images_already_included_eV": 0.0}}, {"line": "Ru 3d5/2", "atom": "Ru4", "which_is": "surface Ru bonded to 9 Ru, and to N and Si of the species", "atoms_like_it_with_itself": 1, "bond_lengths_ang": {"Ru": "2.57 to 2.75", "species N": [2.2], "species Si": [2.65]}, "height_over_the_clean_face's_outermost_heavy_atom_ang": 0.0, "binding_energy_eV": {"r²SCAN": 279.93, "RPBE": 279.93, "PBEsol": 279.93}, "shifts": [{"from": "the substrate's own line", "eV": {"r²SCAN": -0.07, "RPBE": -0.06, "PBEsol": -0.07}, "initial-state_part_in_r²SCAN_eV": -0.09, "final-state_part_in_r²SCAN_eV": 0.02}], "in_r²SCAN": {"bader_charge_without_and_with_the_hole_e": [0.1, -0.2], "correction_for_the_hole's_images_already_included_eV": 0.0}}, {"line": "Ru 3d5/2", "atom": "Ru5", "which_is": "surface Ru bonded to 2 H and 9 Ru", "atoms_like_it_with_itself": 2, "bond_lengths_ang": {"H": [1.94, 1.99], "Ru": "2.58 to 2.73"}, "height_over_the_clean_face's_outermost_heavy_atom_ang": 0.0, "binding_energy_eV": {"r²SCAN": 279.72, "RPBE": 279.73, "PBEsol": 279.73}, "shifts": [{"from": "the substrate's own line", "eV": {"r²SCAN": -0.28, "RPBE": -0.26, "PBEsol": -0.26}, "initial-state_part_in_r²SCAN_eV": -0.2, "final-state_part_in_r²SCAN_eV": -0.08}], "in_r²SCAN": {"bader_charge_without_and_with_the_hole_e": [0.1, -0.2], "correction_for_the_hole's_images_already_included_eV": 0.0}}, {"line": "Ru 3d5/2", "atom": "Ru6", "which_is": "surface Ru bonded to H and 9 Ru, and to Si of the species", "atoms_like_it_with_itself": 6, "bond_lengths_ang": {"H": [1.82], "Ru": "2.63 to 2.75", "species Si": [2.36]}, "height_over_the_clean_face's_outermost_heavy_atom_ang": 0.1, "binding_energy_eV": {"r²SCAN": 279.65, "RPBE": 279.66, "PBEsol": 279.65}, "shifts": [{"from": "the substrate's own line", "eV": {"r²SCAN": -0.35, "RPBE": -0.33, "PBEsol": -0.35}, "initial-state_part_in_r²SCAN_eV": -0.37, "final-state_part_in_r²SCAN_eV": 0.02}], "in_r²SCAN": {"bader_charge_without_and_with_the_hole_e": [-0.21, -0.49], "range_of_the_like_atoms'_initial-state_shifts_from_this_one_eV": [-0.02, 0.11], "correction_for_the_hole's_images_already_included_eV": 0.0}}, {"line": "Ru 3d5/2", "atom": "Ru7", "which_is": "surface Ru bonded to H and 9 Ru", "atoms_like_it_with_itself": 2, "bond_lengths_ang": {"H": [1.9], "Ru": "2.58 to 2.71"}, "height_over_the_clean_face's_outermost_heavy_atom_ang": 0.0, "binding_energy_eV": {"r²SCAN": 279.7, "RPBE": 279.7, "PBEsol": 279.71}, "shifts": [{"from": "the substrate's own line", "eV": {"r²SCAN": -0.3, "RPBE": -0.29, "PBEsol": -0.28}, "initial-state_part_in_r²SCAN_eV": -0.23, "final-state_part_in_r²SCAN_eV": -0.07}], "in_r²SCAN": {"bader_charge_without_and_with_the_hole_e": [0.04, -0.25], "correction_for_the_hole's_images_already_included_eV": 0.0}}], "agreement_of_the_functionals": {"shifts_whose_sign_they_agree_on": 6, "shifts_whose_sign_they_disagree_on": 0, "other_shifts_within_0.1_eV_of_zero_in_one_or_more": 1, "their_mean_span": "0.14 eV, or 14% of the shifts' mean size"}, "clean_face's_top_atoms'_binding_energies_in_r²SCAN_eV": ["Ru bonded to 9 Ru, 0.0 Å deep: 279.65", "Ru bonded to 12 Ru, 2.0 Å deep: 280.16"], "structure": {"about": "In Å, with z along the outward normal. The atoms with lines are numbered, and the rest of the species and the slab's nearest atoms follow.", "cell_ang": [[10.788, 0.0, 0.0], [-5.394, 9.343, 0.0], [0.0, 0.0, 20.0]], "atoms": ["Si1 0.00 0.00 0.00", "N2 -0.08 1.79 0.23", "Si3 1.44 2.76 0.01", "Ru4 -0.06 1.83 -1.97", "Ru5 -0.04 6.52 -1.92", "Ru6 1.30 4.19 -1.86", "Ru7 2.65 6.49 -1.93", "H 2.71 1.60 -0.16", "H 1.87 3.19 1.37", "Si -1.58 2.77 0.01", "H -2.88 1.62 -0.16", "H -2.02 3.19 1.36", "H 0.14 -0.60 1.35", "H -1.65 -0.53 -0.18", "Ru 2.67 1.81 -1.86", "Ru -2.80 1.80 -1.86", "Ru -1.45 -0.55 -1.87", "H 1.33 5.69 -0.83", "H -1.47 5.66 -0.83", "Ru -1.41 4.18 -1.87", "Ru 1.32 -0.54 -1.88", "Ru -1.41 2.62 -4.01", "Ru -0.04 0.26 -4.02", "Ru 1.31 2.62 -4.01", "Ru 2.65 4.94 -3.99", "Ru 1.30 7.28 -3.98", "Ru 4.01 7.27 -3.99", "Ru -1.40 7.28 -3.98", "Ru -0.05 4.95 -4.02", "Ru 1.26 8.82 -1.95", "Ru -1.38 8.83 -1.93", "Ru 4.02 4.18 -1.95", "Ru 5.34 6.45 -1.95", "Ru -2.77 6.49 -1.91", "H 2.57 -1.29 -0.83", "Ru -5.46 1.83 -1.95", "Ru 6.65 4.18 -1.94"]}, "run_times": ["the ground state of a slab in VASP, in PBEsol and then RPBE and then r²SCAN (77 atoms): 2,027 s on 16 vCPUs (AMD EPYC).", "a core hole of a slab in VASP, in PBEsol and then RPBE and then r²SCAN, 7 runs (77 atoms): 1,327 to 2,346 s each on 16 vCPUs (AMD EPYC, Intel Xeon)."]}